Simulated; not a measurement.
{"formula": "HgGa2Se4", "space_group": "I-4", "property": "an insulator's quasiparticle gap, as photoemission measures it", "method": {"name": "G₀W₀, starting from the crystal as relaxed in r²SCAN+rVV10", "program": "dft", "settings": {"start": "HSE06"}, "as_run": ["G₀W₀ from HSE06, by the DFT code, on the structure that r²SCAN+rVV10 relaxed in the DFT code, with the screening's full dependence on frequency and without spin–orbit coupling or phonons."], "by_quantity": ["band gap, least direct gap: G₀W₀ from HSE06"], "in_general": "One step of many-body perturbation theory corrects a starting functional's band edges for screened exchange and correlation. Excitons, phonons and spin–orbit coupling, which usually lower absorption edges, are left out. Started from r²SCAN it averaged 0.1 eV above 24 simple solids' measured gaps, and started from HSE06 0.3, scattering by 0.2. From r²SCAN, shallow filled d levels left gaps too narrow, by 1.4 eV in CuCl and 0.5 in ZnO, probably partly because our basis is incomplete. The DFT code calculates the quasiparticle levels. Our own scripts extrapolate them in plane waves and k-points, interpolate the corrections onto the crystal's denser bands, and for heavy atoms may estimate spin–orbit coupling from its effect in r²SCAN."}, "notes": ["G₀W₀ from HSE06, by the DFT code, on the structure that r²SCAN+rVV10 relaxed in the DFT code, with the screening's full dependence on frequency and without spin–orbit coupling or phonons."], "structure": {"cell": {"a": 5.756, "c": 10.782}, "sites": [["Hg", "2a", 0, 0, 0], ["Ga", "2b", 0, 0, 0.5], ["Ga", "2c", 0, 0.5, 0.25], ["Se", "8g", 0.2227, 0.24, 0.64]], "relaxed_in": "r²SCAN+rVV10", "starting_structure": "a calculated one from the Materials Project"}, "values": {"band_gap_by_G₀W₀_from_HSE06_in_eV": 2.32, "least_direct_gap_by_G₀W₀_from_HSE06_in_eV": 2.32, "excess_of_the_least_direct_gap_over_the_band_gap_by_G₀W₀_from_HSE06_in_eV": 0}, "notes_on_the_results": {"notes": ["Band gap by G₀W₀: 2.32 eV, direct, at Γ.", "In HSE06, G₀W₀'s two edge states lie 1.90 eV apart. With bare exact exchange in place of HSE06's exchange and correlation they would lie 7.1 eV apart, so screening takes back 4.8 eV. The quasiparticles' weights Z are 0.79 at the top and 0.81 at the bottom.", "Convergence: 64 k-points, with the screening and the empty bands cut off at 100 eV, give an unconverged 2.29 eV. Extrapolating the mesh, from 32 and 64 points, changes that by 0.00 eV. Extrapolating the basis, by runs with harder PAW files and cutoffs of up to 260 eV on a coarser mesh, from r²SCAN, and by a remainder that is fitted to higher cutoffs in small cells, changes it by +0.03 eV. The numerical error is about ±0.05 eV, mostly from the basis.", "Spin–orbit coupling narrows r²SCAN's gap by 0.12 eV."], "on_the_method": {"caveats": ["The numerical error is about ±0.05 eV, mostly from the basis."], "uncertainty_of_the_calculation": {"band gap": "0.05 eV"}}}, "run_times": {"this_calculation": ["G₀W₀@HSE06 quasiparticle energies with their ground state, 2 runs (7 atoms, 461 bands, 100 eV screening cutoff): 22 s (32 k-points) and 35 s (4×4×4 k-mesh) on 16 vCPUs (AMD EPYC).", "G₀W₀@r²SCAN quasiparticle energies with their ground state, 4 runs (7 atoms, 4 k-points): from 9 s (461 bands, 100 eV screening cutoff) to 70 s (1,763 bands, 260 eV screening cutoff) on 4 vCPUs (Intel Xeon), summing to 2.1 min.", "r²SCAN+rVV10 single point with band energies (7 atoms, 4×4×4 k-mesh, bands at 11 k-points): 9 s on 4 vCPUs (Intel Xeon).", "r²SCAN single point, 2 runs (7 atoms): 8 s (4×4×4 k-mesh) and 13 s (245 k-points) on 4 vCPUs (Intel Xeon).", "r²SCAN single point with band energies, 2 runs (7 atoms, 4×4×4 k-mesh): 7 s (bands at 3 k-points) and 16 s (bands at 62 k-points) on 4 vCPUs (Intel Xeon).", "r²SCAN+SOC single point with band energies (7 atoms, 4×4×4 k-mesh, with a search for the band edges over many further k-points): 8 s on 16 vCPUs (AMD EPYC).", "Together these used 29 vCPU-minutes."]}}